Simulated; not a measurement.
{"formula": "Nb2RhSi2", "space_group": "P4/mbm", "property": "Bader charges", "method": {"name": "r²SCAN, with Bader's analysis of the density", "program": "our DFT code", "known_error": "In our tests on over 100 crystals, our DFT code's and VASP's mean charges of an element differed by 0.01 e in the median, and by about 0.3 e at most, in perchlorates, where our DFT code's match a calculation with all the electrons."}, "notes": ["A Bader charge is not an oxidation state: in a salt it's usually smaller, and in an alloy it also counts how the atoms share the space.", "Our own script averages the atoms' charges, and gives any maximum of the density on a bond between two like atoms of a non-metal or metalloid to those atoms.", "Electrons between the atoms, as in an electride, count as an atom's unless the density has a maximum there."], "structure": {"cell": {"a": 6.279, "c": 3.782}, "sites": [["Nb", "4g", 0.1703, 0.6703, 0], ["Rh", "2b", 0, 0, 0.5], ["Si", "4h", 0.3671, 0.8671, 0.5]], "relaxed_in": "r²SCAN", "starting_structure": "a calculated one from the Alexandria database"}, "values": {"mean_charges_e": {"Nb": 1.09, "Rh": -1.06, "Si": -0.56}, "mean_basin_volumes_Å3": {"Nb": 14.0, "Rh": 18.3, "Si": 14.2}}, "ground_state": {"method": "r²SCAN", "program": "our DFT code", "energy_above_hull_meV_per_atom": 94, "magnetic_order": "none"}, "run_times": {"this_property": ["Our DFT code, r²SCAN single point with Bader charges (10 atoms, 576 k-points): 51 s on 4 vCPUs (Intel Xeon)."]}}